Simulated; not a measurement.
{"material": "I4/mcm TiSb₂(110) on Im-3m Fe(100)", "family": "joints between two conductors", "design": {"substrate": "Fe", "film": "TiSb2", "fit": 1}, "method": "One abrupt interface between two stoichiometric slabs in vacuum, at 0 K, with the film strained to the substrate. Indices are on the axes of each space group's standard setting. Each crystal was relaxed beforehand in r²SCAN+rVV10 in VASP. The learned potential PET-MAD ranked its faces and endings, and with D3 chose the arrangement, and but for magnetic metals and some other magnets set the film's thinning and inner displacements and each slab's far face, which DFT holds as they are. r²SCAN+rVV10 in our DFT code (PAW, 480 eV, dipole correction) relaxed up to 6 Å on each side of the interface, and the same atoms of each slab alone, for up to three pairs of endings. The values are those of the pair with the highest work of separation less the cost of its two cuts, which is the potential's less what the bare slabs gain in DFT.", "check_against_measurements": {"summary": "The works were compared with published values for 30 pairs. The 6 pairs of solid elements, whose values rest on estimated surface energies, were 0.27 J/m² off (root mean square), but the 24 of a metal on a carbide, nitride or boride, mostly measured as liquid drops and then raised by 28% (the median by which the solid metals' calculated surface energies exceed their liquids' measured surface tensions), were 1.3 J/m² too high on average, and their differences hardly beat predicting none (1.15 against 1.26 J/m²). The work functions of 41 faces, nearly all of elements, were 0.31 eV off, and 0.11 eV too low on average. Works between other compounds, and the distance, are unchecked. About a fifth of the library was added after this comparison: most of its magnets, ordered alloys and semimetals, every crystal of over 24 atoms, and those with Pr, Nd or a noble gas.", "properties": {"work of separation": {"bar": "missed, with an error in a change of 1.18 J/m², against a bar of 0.45 and 1.44 for predicting no change", "least_change_taken_as_resolved": "1.45 J/m²"}, "contact potential": {"bar": "missed, with an error in a change of 0.41 eV, against a bar of 0.30 and 0.82 for predicting no change", "least_change_taken_as_resolved": "0.45 eV"}}}, "warnings": ["Nothing tests how far the two crystals would react in time, or whether this interface could be grown. Other faces, endings or oxygen contents can give very different values."], "caution": "Some of these results are doubtful; see the notes after them.", "substrate": {"formula": "Fe", "space_group": "Im-3m", "lattice_lengths_A": [2.855, 2.855, 2.855], "face": "(100)", "cells_in_the_ending": 1, "outer_planes_before_relaxing": "Fe, Fe at 1.4 Å, Fe at 2.9 Å", "bare_work_function_eV": 3.84}, "film": {"formula": "TiSb2", "space_group": "I4/mcm", "lattice_lengths_A": [6.677, 6.677, 5.785], "face": "(110)", "cells_in_the_ending": 1, "outer_planes_before_relaxing": "Sb, Ti₂ at 0.9 Å, Sb at 1.9 Å", "on_the_relaxed_bare_face": "each element's outermost atom lies at a depth of 0.0 Å for Sb and 1.2 Å for Ti", "note": "The lattice lengths are the unstrained crystal's, and the bare levels the strained film's.", "bare_work_function_eV": 4.63}, "fit": "3 cells of TiSb₂(110) on 10 of Fe(100), with [001] along [001], in 81.5 Å² and 144 atoms; the film is strained by +0.8% and −1.3% in the plane and +0.3% along its normal", "values": {"work_of_separation_J_per_m2": 2.43, "shortest_distance_across_A": 2.42, "contact_potential_eV": 0.79}, "standard_errors": {}, "definitions": {"work_of_separation_J_per_m2": "The energy to part the interface into two relaxed slabs, with the film still strained.", "shortest_distance_across_A": "The shortest distance between an atom of the substrate and one of the film.", "contact_potential_eV": "The film's work function less the substrate's, on the bare faces that join."}, "search": ["the learned potential PET-MAD, with D3's dispersion, relaxed 32 placings of 2 pairs of endings, and has a work of separation of 3.72 J/m² for this one", "TiSb₂ ends, before relaxing and in one cell of its face, in Sb, Ti₂ at 0.9 Å, Sb at 1.9 Å", "the potential has no spin, and was given Cr in place of Fe", "in the search, ferromagnetic Fe kept its bulk's structure throughout"], "other_endings": ["in the same DFT with TiSb₂ ending in Sb₂, Sb at 1.4 Å, Ti₂ at 2.4 Å, which ranks 0.28 J/m² behind: contact potential +1.15 eV and work of separation 2.21 J/m², with a bare work function of 4.98 eV for TiSb₂ and Sb–Fe nearest across (its joined cell's furthest atom, of Sb, moved 0.40 Å)"], "bonding": "shortest distance across 2.42 Å (Sb–Fe, the film's atom first); contacts within 1.17 times their covalent radii and 0.7 Å of both atoms' shortest: Sb–Fe 23.3 per nm² at 2.42–3.05 Å, Ti–Fe 19.6 per nm² at 2.61–3.05 Å", "structure": {"cell_A": [[-5.71, 0.0, 0.0], [-2.855, -14.275, 0.0], [0.0, 0.0, 40.32]], "symbols": "Fe Fe Fe Fe Fe Fe Fe Fe Fe Fe Fe Fe Fe Fe Fe Fe Fe Fe Fe Fe Fe Fe Fe Fe Fe Fe Fe Fe Fe Fe Fe Fe Fe Fe Fe Fe Fe Fe Fe Fe Fe Fe Fe Fe Fe Fe Fe Fe Fe Fe Fe Fe Fe Fe Fe Fe Fe Fe Fe Fe Fe Fe Fe Fe Fe Fe Fe Fe Fe Fe Fe Fe Fe Fe Fe Fe Fe Fe Fe Fe Fe Fe Fe Fe Fe Fe Fe Fe Fe Fe Sb Sb Sb Ti Ti Sb Sb Sb Sb Ti Ti Sb Sb Sb Sb Ti Ti Sb Sb Sb Sb Ti Ti Sb Sb Sb Sb Ti Ti Sb Sb Sb Sb Ti Ti Sb Sb Sb Sb Ti Ti Sb Sb Sb Sb Ti Ti Sb Sb Sb Sb Ti Ti Sb", "substrate_atoms": 90, "positions_from_the_learned_potential_A": [[-5.71, -11.42, 7.22], [-4.28, -9.99, 8.64], [-5.71, -11.42, 10.07], [-4.28, -9.99, 11.5], [-5.71, -11.42, 12.92], [-4.28, -9.99, 14.35], [-5.71, -11.42, 15.78], [-4.28, -9.99, 17.21], [-5.71, -11.42, 18.63], [-5.71, -8.56, 7.22], [-4.28, -7.14, 8.64], [-5.71, -8.56, 10.07], [-4.28, -7.14, 11.5], [-5.71, -8.56, 12.92], [-4.28, -7.14, 14.35], [-5.71, -8.56, 15.78], [-4.28, -7.14, 17.21], [-5.71, -8.56, 18.63], [-5.71, -5.71, 7.22], [-4.28, -4.28, 8.64], [-5.71, -5.71, 10.07], [-4.28, -4.28, 11.5], [-5.71, -5.71, 12.92], [-4.28, -4.28, 14.35], [-5.71, -5.71, 15.78], [-4.28, -4.28, 17.21], [-5.71, -5.71, 18.63], [-5.71, -2.86, 7.22], [-4.28, -1.43, 8.64], [-5.71, -2.86, 10.07], [-4.28, -1.43, 11.5], [-5.71, -2.86, 12.92], [-4.28, -1.43, 14.35], [-5.71, -2.86, 15.78], [-4.28, -1.43, 17.21], [-5.71, -2.86, 18.63], [-2.86, -11.42, 7.22], [-7.14, -9.99, 8.64], [-2.86, -11.42, 10.07], [-7.14, -9.99, 11.5], [-2.86, -11.42, 12.92], [-7.14, -9.99, 14.35], [-2.86, -11.42, 15.78], [-7.14, -9.99, 17.21], [-2.86, -11.42, 18.63], [-2.86, -8.56, 7.22], [-1.43, -7.14, 8.64], [-2.86, -8.56, 10.07], [-1.43, -7.14, 11.5], [-2.86, -8.56, 12.92], [-1.43, -7.14, 14.35], [-2.86, -8.56, 15.78], [-1.43, -7.14, 17.21], [-2.86, -8.56, 18.63], [-2.86, -5.71, 7.22], [-1.43, -4.28, 8.64], [-2.86, -5.71, 10.07], [-1.43, -4.28, 11.5], [-2.86, -5.71, 12.92], [-1.43, -4.28, 14.35], [-2.86, -5.71, 15.78], [-1.43, -4.28, 17.21], [-2.86, -5.71, 18.63], [-2.86, -2.86, 7.22], [-1.43, -1.43, 8.64], [-2.86, -2.86, 10.07], [-1.43, -1.43, 11.5], [-2.86, -2.86, 12.92], [-1.43, -1.43, 14.35], [-2.86, -2.86, 15.78], [-1.43, -1.43, 17.21], [-2.86, -2.86, 18.63], [-2.86, 0.0, 7.22], [-4.28, -12.85, 8.64], [-2.86, 0.0, 10.07], [-4.28, -12.85, 11.5], [-2.86, 0.0, 12.92], [-4.28, -12.85, 14.35], [-2.86, 0.0, 15.78], [-4.28, -12.85, 17.21], [-2.86, 0.0, 18.63], [0.0, 0.0, 7.22], [-7.14, -12.85, 8.64], [0.0, 0.0, 10.07], [-7.14, -12.85, 11.5], [0.0, 0.0, 12.92], [-7.14, -12.85, 14.35], [0.0, 0.0, 15.78], [-7.14, -12.85, 17.21], [0.0, 0.0, 18.63], [-3.8, -2.76, 33.1], [-3.81, -5.81, 33.1], [-6.64, -13.81, 31.8], [-5.23, -1.91, 30.73], [-2.38, -1.91, 30.72], [-3.81, -4.29, 29.88], [-6.64, -12.36, 28.39], [-3.83, -0.98, 28.39], [-3.81, -4.29, 26.95], [-2.38, -1.91, 26.02], [-5.23, -1.91, 26.01], [-6.65, -13.86, 25.09], [-3.8, -2.81, 23.61], [-3.81, -5.77, 23.61], [-6.5, -13.82, 22.12], [-4.44, -1.46, 20.25], [-1.61, -1.45, 20.36], [-4.28, -4.28, 20.41], [-6.66, -7.52, 33.1], [-6.67, -10.57, 33.1], [-0.93, -4.29, 31.8], [-2.38, -6.66, 30.73], [-5.23, -6.67, 30.72], [-6.66, -9.05, 29.88], [-0.93, -2.84, 28.39], [-6.68, -5.74, 28.39], [-6.66, -9.05, 26.95], [-5.23, -6.67, 26.02], [-2.38, -6.67, 26.01], [-0.9, -4.29, 25.04], [-6.67, -7.38, 23.55], [-6.73, -10.31, 23.85], [-1.42, -4.28, 20.53], [-1.6, -7.11, 20.35], [-4.43, -7.09, 20.25], [-7.03, -9.92, 20.22], [-3.8, -12.28, 33.1], [-0.96, -1.05, 33.1], [-3.79, -9.05, 31.8], [-5.23, -11.42, 30.73], [-2.38, -11.43, 30.72], [-3.81, -13.81, 29.88], [-3.79, -7.6, 28.39], [-3.83, -10.5, 28.39], [-3.81, -13.81, 26.95], [-2.38, -11.43, 26.02], [-5.23, -11.43, 26.01], [-3.81, -8.99, 25.09], [-3.85, -12.54, 23.85], [-0.96, -1.2, 23.55], [-3.65, -9.03, 22.11], [-5.28, -11.24, 21.81], [-2.42, -11.61, 21.8], [-4.18, -12.92, 20.22]], "relaxed_positions_A": [[-5.71, -11.42, 7.22], [-4.28, -9.99, 8.64], [-5.71, -11.42, 10.07], [-4.28, -9.99, 11.5], [-5.71, -11.42, 12.92], [-4.28, -10.0, 14.37], [-5.7, -11.43, 15.83], [-4.29, -9.96, 17.24], [-5.65, -11.56, 18.64], [-5.71, -8.56, 7.22], [-4.28, -7.14, 8.64], [-5.71, -8.56, 10.07], [-4.28, -7.14, 11.5], [-5.71, -8.56, 12.92], [-4.28, -7.13, 14.34], [-5.7, -8.53, 15.8], [-4.25, -7.02, 17.12], [-5.48, -8.2, 18.56], [-5.71, -5.71, 7.22], [-4.28, -4.28, 8.64], [-5.71, -5.71, 10.07], [-4.28, -4.28, 11.5], [-5.71, -5.71, 12.92], [-4.29, -4.28, 14.33], [-5.73, -5.68, 15.76], [-4.31, -4.28, 17.24], [-5.86, -5.7, 18.68], [-5.71, -2.86, 7.22], [-4.28, -1.43, 8.64], [-5.71, -2.86, 10.07], [-4.28, -1.43, 11.5], [-5.71, -2.86, 12.92], [-4.28, -1.43, 14.34], [-5.73, -2.89, 15.76], [-4.25, -1.55, 17.12], [-5.86, -2.87, 18.68], [-2.86, -11.42, 7.22], [-7.14, -9.99, 8.64], [-2.86, -11.42, 10.07], [-7.14, -9.99, 11.5], [-2.86, -11.42, 12.92], [-7.13, -9.99, 14.37], [-2.85, -11.41, 15.83], [-7.1, -9.93, 17.26], [-2.79, -11.29, 18.63], [-2.86, -8.56, 7.22], [-1.43, -7.14, 8.64], [-2.86, -8.56, 10.07], [-1.43, -7.14, 11.5], [-2.86, -8.56, 12.92], [-1.43, -7.14, 14.34], [-2.84, -8.56, 15.79], [-1.47, -7.08, 17.2], [-3.03, -8.43, 18.71], [-2.86, -5.71, 7.22], [-1.43, -4.28, 8.64], [-2.86, -5.71, 10.07], [-1.43, -4.28, 11.5], [-2.86, -5.71, 12.92], [-1.42, -4.28, 14.32], [-2.85, -5.67, 15.74], [-1.48, -4.28, 17.2], [-2.88, -5.76, 18.71], [-2.86, -2.86, 7.22], [-1.43, -1.43, 8.64], [-2.86, -2.86, 10.07], [-1.43, -1.43, 11.5], [-2.86, -2.86, 12.92], [-1.43, -1.43, 14.34], [-2.85, -2.9, 15.74], [-1.47, -1.48, 17.2], [-2.87, -2.8, 18.71], [-2.86, 0.0, 7.22], [-4.28, -12.85, 8.64], [-2.86, 0.0, 10.07], [-4.28, -12.85, 11.5], [-2.86, 0.0, 12.92], [-4.28, -12.85, 14.37], [-2.85, -0.0, 15.79], [-4.24, -12.91, 17.26], [-3.03, -0.14, 18.71], [0.0, 0.0, 7.22], [-7.14, -12.85, 8.64], [0.0, 0.0, 10.07], [-7.14, -12.85, 11.5], [0.0, 0.0, 12.92], [-7.14, -12.84, 14.37], [0.01, -0.03, 15.79], [-7.14, -12.88, 17.24], [0.22, -0.37, 18.56], [-3.43, -2.76, 32.89], [-3.44, -5.81, 32.89], [-6.26, -13.8, 31.59], [-4.85, -1.9, 30.51], [-2.0, -1.91, 30.51], [-3.43, -4.29, 29.67], [-6.27, -12.36, 28.18], [-3.45, -0.98, 28.17], [-3.43, -4.29, 26.73], [-2.0, -1.9, 25.81], [-4.86, -1.9, 25.8], [-6.3, -13.81, 24.92], [-3.37, -2.81, 23.34], [-3.38, -5.75, 23.34], [-6.27, -13.74, 22.03], [-4.73, -1.55, 20.78], [-1.9, -1.57, 20.79], [-4.29, -4.27, 20.3], [-6.28, -7.51, 32.89], [-6.29, -10.56, 32.89], [-0.55, -4.28, 31.59], [-2.0, -6.66, 30.51], [-4.85, -6.67, 30.51], [-6.28, -9.04, 29.67], [-0.56, -2.84, 28.18], [-6.31, -5.73, 28.17], [-6.28, -9.04, 26.73], [-4.86, -6.66, 25.81], [-2.0, -6.66, 25.8], [-0.57, -4.28, 24.87], [-6.25, -7.5, 23.37], [-6.36, -10.41, 23.59], [-1.4, -4.29, 20.67], [-1.89, -7.0, 20.78], [-4.73, -7.0, 20.79], [-6.78, -9.62, 20.02], [-3.43, -12.27, 32.89], [-0.58, -1.05, 32.89], [-3.41, -9.04, 31.59], [-4.85, -11.42, 30.51], [-2.0, -11.43, 30.51], [-3.43, -13.8, 29.67], [-3.41, -7.6, 28.18], [-3.45, -10.49, 28.17], [-3.43, -13.8, 26.73], [-2.0, -11.42, 25.81], [-4.86, -11.42, 25.8], [-3.45, -9.04, 24.92], [-3.5, -12.43, 23.59], [-0.54, -1.06, 23.37], [-3.42, -9.1, 22.03], [-4.98, -11.25, 21.37], [-2.12, -11.6, 21.36], [-3.92, -13.22, 20.02]], "largest_force_eV_per_A": 0.046}, "notes_on_the_results": {"warnings": ["The joined cell has rearranged, moving an atom of Sb in TiSb₂ by 1.6 Å, and another search could end elsewhere."]}, "run_times": ["structure search with the learned potential PET-MAD and D3 (144 atoms): 250 s on 16 vCPUs (AMD EPYC).", "r²SCAN+rVV10 relaxation of a slab in our DFT code, 4 runs (144 atoms): 2,308 to 4,056 s each on 60 vCPUs (AMD EPYC, Intel Xeon).", "r²SCAN+rVV10 single point of a slab in our DFT code, 2 runs (144 atoms): 427 to 820 s each on 60 vCPUs (AMD EPYC, Intel Xeon).", "r²SCAN+rVV10 relaxation of a slab in our DFT code, 3 runs (54 to 90 atoms): 90 to 379 s each on 16 vCPUs (Intel Xeon).", "r²SCAN+rVV10 single point of a slab in our DFT code, 3 runs (54 to 90 atoms): 50 to 262 s each on 16 vCPUs (Intel Xeon).", "r²SCAN+rVV10 relaxation of a slab in our DFT code, with no result as it stopped with an error, 8 runs: 429 to 1,070 s each on 16 vCPUs (Intel Xeon)."]}